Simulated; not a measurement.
{"formula": "AgSnO(AsO4)", "space_group": "C2/c", "property": "band gap", "method": {"name": "HSE06, without phonons or spin–orbit coupling, but for the values that name the coupling", "program": "dft", "known_error": "In our tests on 80 compounds of Cu or Ag, HSE06 missed the measured gap by 0.35 eV on average, and was usually too narrow."}, "notes": ["The change that spin–orbit coupling makes to the gap is from HSE06 made self-consistent with it.", "Coordinates of k are in the reciprocal axes of the conventional cell."], "values": {"band_gap_eV": 2.3, "gap_type": "indirect", "valence_top_at": "zone-boundary point k = (0, 1, 0)", "conduction_bottom_at": "Γ", "least_direct_gap_eV": 2.46, "least_direct_gap_at": "Γ", "band_gap_with_spin_orbit_eV": 2.25, "least_direct_gap_with_spin_orbit_eV": 2.4}, "structure": {"cell": {"a": 6.998, "b": 9.05, "c": 7.32, "beta": 114.95}, "sites": [["Ag", "4e", 0, 0.3321, 0.25], ["Sn", "4a", 0, 0, 0], ["As", "4e", 0, 0.6819, 0.25], ["O", "4e", 0, 0.0788, 0.25], ["O", "8f", 0.1032, 0.2114, 0.6235], ["O", "8f", 0.1838, 0.4315, 0.9159]], "relaxed_in": "r²SCAN", "starting_structure": "a calculated one from the Alexandria database"}, "ground_state": {"method": "r²SCAN", "program": "dft", "energy_above_hull_meV_per_atom": 2, "band_gap_eV": 1.08, "band_gap_with_spin_orbit_eV": 1.03, "magnetic_order": "none"}, "run_times": {"this_property": ["HSE06 single point with band energies, 2 runs (16 atoms): 29 s (3×3×3 k-mesh, bands at 1 k-point) and 47 s (84 k-points, bands at 5 k-points) on 16 vCPUs (AMD EPYC).", "HSE06+SOC single point with band energies (16 atoms, 3×3×3 k-mesh, bands at 1 k-point): 2.4 min on 16 vCPUs (AMD EPYC).", "Together these used 58 vCPU-minutes."]}}